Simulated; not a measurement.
{"formula": "Y3Pt7Si4", "space_group": "C2/m", "property": "electric field gradients and quadrupole couplings", "method": {"name": "r²SCAN", "program": "dft", "known_error": "These runs use's own PAW data, which differ from the ground state's."}, "notes": ["The gradients are for atoms at rest. Vzz is the tensor's principal value of largest size. A site's number counts its element's sites in the structure's order.", "Spin–orbit coupling is left out, which can move the gradients at and beside Pt. In our tests it moved some heavy elements' by next to nothing, and Bi's in Bi₂Se₃ by over half."], "caution": "Some of these results are doubtful; see the notes after them.", "structure": {"cell": {"a": 15.415, "b": 4.015, "c": 9.403, "beta": 125.14}, "sites": [["Y", "2a", 0, 0, 0], ["Y", "4i", 0.3285, 0, 0.3314], ["Pt", "2c", 0, 0, 0.5], ["Pt", "4i", 0.1693, 0, 0.4179], ["Pt", "4i", 0.3044, 0, 0.9557], ["Pt", "4i", 0.4921, 0, 0.7348], ["Si", "4i", 0.1108, 0, 0.8251], ["Si", "4i", 0.3315, 0, 0.7271]], "relaxed_in": "r²SCAN", "starting_structure": "a calculated one from the Alexandria database"}, "values": {"sites": {"Y1": {"Vzz_1e21_V_per_m2": -6.9, "asymmetry": 0.09}, "Y2": {"Vzz_1e21_V_per_m2": -2.22, "asymmetry": 0.99}, "Pt1": {"Vzz_1e21_V_per_m2": -27.3, "asymmetry": 0.11, "Vzz_axis": "towards a neighbouring Si"}, "Pt2": {"Vzz_1e21_V_per_m2": 7.16, "asymmetry": 0.04, "Vzz_axis": "at 81° to its shortest bond (to Si)"}, "Pt3": {"Vzz_1e21_V_per_m2": -13.8, "asymmetry": 0.68, "Vzz_axis": "at 47° to its shortest bond (to Si)"}, "Pt4": {"Vzz_1e21_V_per_m2": -9.42, "asymmetry": 0.01, "Vzz_axis": "at 35° to its shortest bond (to Si)"}, "Si1": {"Vzz_1e21_V_per_m2": -1.11, "asymmetry": 0.44}, "Si2": {"Vzz_1e21_V_per_m2": 1.92, "asymmetry": 0.46}}}, "ground_state": {"method": "r²SCAN", "program": "dft", "energy_above_hull_meV_per_atom": 14, "magnetic_order": "none"}, "notes_on_the_results": {"notes": ["By Löwdin's projections in the DFT code, Pt1's d orbitals hold 9.01 electrons, and dxy + dx²−y² − (dxz + dyz)/2 − dz² is +0.18, with z along the axis of Vzz; Pt3's d orbitals hold 8.99 electrons, and dxy + dx²−y² − (dxz + dyz)/2 − dz² is +0.03, with z along the axis of Vzz; Pt4's d orbitals hold 8.98 electrons, and dxy + dx²−y² − (dxz + dyz)/2 − dz² is +0.03, with z along the axis of Vzz. These counts move charge from anions to cations, so they compare only between sites with like neighbours, and to about 0.03 electron. A positive imbalance makes Vzz more positive, but uneven p orbitals, which aren't counted, often outweigh it.", "The gradient at Pt1, Pt2, Pt3 and Pt4 is what is left of large parts that cancel.", "At Y1, Y2, Si1 and Si2, a coarser mesh of k-points may change the gradient by up to a quarter, or by 0.04 × 10²¹ V/m² where it is small.", "We haven't compared a gradient at Pt1, Pt2, Pt3 and Pt4 with measurement, so the known error doesn't cover it.", "Where the asymmetry is near 1, Vzz's sign and axis say little."]}, "run_times": {"this_property": ["r²SCAN single point with electric field gradients (14 atoms, 882 k-points): 31 s on 16 vCPUs (Intel Xeon).", "r²SCAN single point with electric field gradients on a coarser k-mesh as a check (14 atoms, 384 k-points): 1.7 min on 4 vCPUs (Intel Xeon).", "r²SCAN single point (14 atoms, 384 k-points): 15 s on 16 vCPUs (AMD EPYC).", "Together these used 19 vCPU-minutes."]}}